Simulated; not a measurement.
{"formula": "NaTlOsF6", "space_group": "P312", "property": "effective masses", "method": {"name": "r²SCAN without spin–orbit coupling or phonons, as the bare bands' conductivity masses, averaged over each edge's carriers at 300 K", "program": "The DFT code and BoltzTraP2 26.3.1"}, "notes": ["A carrier's mass is the harmonic mean over directions.", "The distance to the next band is the least at one k-point, among the states within 0.1 eV of the edge.", "The masses are averaged over magnetic domains.", "A density-of-states mass is that of one band with both spins which would hold as many carriers.", "Spin–orbit coupling on its heavy atoms can change the masses markedly.", "The moments are held in their order, which a real crystal may have lost at 300 K. Another order, even of nearly the same energy, can halve or double a heavy mass.", "Values are capped at 50 mₑ. A heavier mass is only rough, and the interpolation's noise can make it far too light.", "Coordinates of k are in the reciprocal axes of the conventional cell.", "The remaining notes are on the crystal's structure and ground state.", "The magnetic orders were compared without spin–orbit coupling, which is strong on Os, and can change which is lowest.", "r²SCAN can choose the wrong magnetic order, or give one to a crystal that really has none."], "caution": "Some of these results are doubtful; see the notes after them.", "values": {"electron_mass_mₑ": 18, "electron_masses_by_direction_mₑ": {"in the ab plane": 24, "along c": 12}, "electron_density_of_states_mass_mₑ": 11, "effective_density_of_conduction_states_at_300_K_per_cm3": 9e+20, "conduction_bottom_at": "near k = (0.24, 0.24, 0.39)", "distance_to_the_next_conduction_band_of_its_spin_eV": 0.0, "distance_to_the_conduction_bottom_of_the_other_spin_eV": 1.81, "hole_mass_mₑ": 45, "hole_masses_by_direction_mₑ": {"in the ab plane": "over 50", "along c": 36}, "hole_density_of_states_mass_mₑ": 15, "effective_density_of_valence_states_at_300_K_per_cm3": 1.4e+21, "valence_top_at": "M", "distance_to_the_next_valence_band_of_its_spin_eV": 2.68, "distance_to_the_valence_top_of_the_other_spin_eV": 0.61}, "structure": {"cell": {"a": 5.754, "c": 5.74}, "sites": [["Na", "1a", 0, 0, 0], ["Tl", "1d", "1/3", "2/3", 0.5], ["Os", "1e", "2/3", "1/3", 0], ["F", "6l", 0.3775, 0.0566, 0.8118]], "relaxed_in": "r²SCAN", "starting_structure": "a calculated one from the Alexandria database"}, "ground_state": {"method": "r²SCAN", "program": "dft", "energy_above_hull_meV_per_atom": 47, "magnetic_order": "ferromagnetic", "kind_of_order_is_decided_in_this_method": false}, "notes_on_the_results": {"notes": ["Holes, whose edge lies at M: 52 mₑ in the ab plane and 35.7 along c, with a harmonic mean of 45.0. Their density-of-states mass, that of one band with both spins which would hold as many carriers as all their valleys do, is 14.9 mₑ. At the edge's own wavevector, the next band of its spin lies 2.99 eV lower. Among the states within 0.1 eV of the edge, that vertical distance falls to about 2.68 eV. The other spin's edge lies about 0.61 eV lower.", "The gap of these bands, 0.70 eV, is well under HSE06's, 2.24, so their edges may be other states than the real ones, or have other shapes.", "The remaining notes are on the crystal's structure and ground state.", "The magnetic order is undecided, since the lowest states are too close to rank with confidence.", "The gap depends on the order: in r²SCAN and on the same k-points, another state, with opposed spins and no net moment, has a gap that is 0.07 eV wider.", "A distortion to a lower symmetry strains the crystal by up to 1.2% and shifts atoms by up to 0.08 Å, which is averaged out in the structure that is given.", "Without a U, the gap in r²SCAN of a compound with moments on an open d shell can be several times too narrow."], "on_the_method": {"known_error": "We have no test on magnets or on bands as narrow as its electrons' and holes', whose masses depend strongly on the functional, and whose real carriers often hop as small polarons."}}, "run_times": {"this_property": ["r²SCAN single point with band energies, 5 runs (9 atoms, 240 k-points, spin-polarised): from 22 s (bands at 1 k-point) to 62 s (bands at 320 k-points) on 16 vCPUs (Intel Xeon), summing to 4.0 min.", "BoltzTraP2, band interpolation and Boltzmann transport (9 atoms, 3 bands, 242 irreducible k-points): 3 s on 4 vCPUs (Intel Xeon).", "Together these used 63 vCPU-minutes."]}}